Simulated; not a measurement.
{"subject": "Diffusion of one C adatom on bare GaAs(110)", "series": ["Adatoms on bare GaAs(110), in which the adatom changes", "C adatoms on bare faces of compounds and semiconductors, in which the substrate changes"], "substrate": "The cell has Ga₃₀As₃₀ and one adatom, in 11.98 × 11.30 Å at 90°, and is 24.0 Å high. The slab was cut from the bulk crystal, with 5 atomic layers and a bare, relaxed back. The lowest 2 are held. Its lattice constants are r²SCAN+rVV10's. The clean slab was relaxed in each semilocal method, also from one random shake, which found nothing lower by over 0.02 eV.", "method": {"r²SCAN+rVV10": "Plane-wave PAW in the DFT code, with a cutoff of 450 eV (the middle of a smooth one), 2 × 2 k-points shifted off Γ, Gaussian smearing of 0.01 eV extrapolated to zero, and a dipole correction. Spin is collinear, with a free moment. Each site and saddle is converged to 0.03 eV/Å on DFT's own forces, and each saddle's DFT curvature along its path is negative or nearly zero, unless a doubt says otherwise. Forces had an SCF tolerance of 1e-6 eV an atom, which is looser than the default. Each energy had the default, and the program's search for lower electronic states.", "rev-vdW-DF2": "Converged in the same way in the same cell, with a cutoff of 420 eV. Its points began at r²SCAN+rVV10's, and it had no search of its own for other sites or paths.", "PBEsol": "Converged in the same way in the same cell, with a cutoff of 420 eV. Its points began at r²SCAN+rVV10's, and it had no search of its own for other sites or paths.", "HSE06+D3(BJ)": "Single points on r²SCAN+rVV10's structures, at 420 eV, with the search for lower electronic states. D3 has its published weights, under which its coefficients can jump along a path, so the barriers are HSE06's without it. Only each route's highest saddle was repeated.", "search": "The learned potential PET-MAD-S v1.6.0 and then PET-OMAD-S v1.0.0, corrected to this case's 92 r²SCAN+rVV10 points, proposed the structures. From 16 unlike places it found 12 sites and traced 28 paths between sites. Exchange with the surface's atoms isn't covered. Every energy here is DFT's, but which sites a saddle joins, and the stability of each point in other directions, rest on that corrected potential. One more round let routes stop at minima beneath the surface that lie above the lowest site, and gave no clearly lower route on the corrected potential.", "left_out": "The energies have no zero-point or thermal part, and no spin–orbit coupling. The cell is neutral, and the surface has no defects but those named."}, "known_errors": ["Against 87 measured barriers on flat faces, mostly of metals, r²SCAN+rVV10's median error is 26% (0.08 eV), more often too high than too low, which misses our mark of 20%. Between cases that share an adatom or a substrate and differ by over 0.1 eV, it has the right order in 169 of 186 pairs, with a mean error of 47% of the mean difference. The measurements have errors too, and those of different laboratories sometimes differ severalfold. Only 9 of them aren't on metals (Ge(001), Si(001), TiO2(110), graphene), and there the median error is 31% (0.09 eV), or 26% in PBEsol.", "Against 26 measured adsorption energies of metal atoms, nearly all on metals, r²SCAN+rVV10's median error is 26% (0.53 eV; always guessing the measured median gives 15%), and it binds too strongly in 21. That misses our mark of 10%.", "A harder search from other starts, begun on another potential, was made for 19 random cases of this sort (4 slower ones, on the less symmetric faces above all, had not ended, and may do worse). It changed 1 of 18 barriers by over 0.03 eV (+0.12 eV), and 3 more had a value in only one of the searches. Rearranged structures are only met by chance, and it met one over 0.1 eV below the usual search's lowest in 4 of those cases. In one its lowest site was 0.1 eV (3%) lower.", "Thicker or wider slabs of this sort weren't tried with an adatom."], "meanings": "An adsorption energy is from the clean slab and the free atom, and is negative where the atom binds. A barrier for hopping is the highest saddle on the lowest route that was found from the adatom's lowest site to a copy of it, less that site's energy. A structure counts as rearranged, and not as a site, if an atom of the slab has left its place, or if the adatom lies over 2 Å below where it would touch the slab from above (by covalent radii).", "doubts": ["Some of these results are doubtful; see the notes after them."], "energies_eV": {"barrier for hopping, in the easiest direction": {"r²SCAN+rVV10": 0.935, "rev-vdW-DF2": 0.923, "PBEsol": 1.082, "HSE06": 1.053}, "barrier for hopping, in any other direction": {"r²SCAN+rVV10": 2.084, "rev-vdW-DF2": 2.243, "PBEsol": 2.423, "HSE06": 2.163}, "adsorption energy": {"r²SCAN+rVV10": -3.872, "rev-vdW-DF2": -4.174, "PBEsol": -4.726, "HSE06+D3(BJ)": -3.912}, "adsorption energy in the rearranged structure": {"r²SCAN+rVV10": -4.59}}, "agreement_between_methods": ["The barrier for hopping spans 0.159 eV among these 4 methods, or 16% of their mean size.", "The adsorption energy spans 0.854 eV among these 4 methods, or 20% of their mean size.", "They agree on the sign of each energy that more than one of them gives."], "routes_in_r²SCAN+rVV10": {"barrier for hopping, in the easiest direction": "The route runs along the [1-10] chains. On the corrected potential the route has 4 moves, of 1.9, 0.3, 1.9 and 0.7 Å, and advances by (4.0, 0.0) Å.", "barrier for hopping, in any other direction": "The route runs across the [1-10] chains. On the corrected potential the route has 4 moves, of 0.9, 1.8, 2.7 and 1.8 Å, and advances by (0.0, -5.6) Å."}, "sites_and_saddles_in_r²SCAN+rVV10": {"lowest site": {"nearest_neighbours_A": "1 Ga at 1.82, 1 As at 1.89, 1 As at 1.93", "height_over_the_clean_slab's_outermost_atom_A": -0.81, "most_displaced_atom_of_the_slab": "Ga, by 1.25 Å, with its neighbours 1 C at 1.82, 1 As at 2.27 Å", "adatom's_Bader_charge_e": -1.25, "adatom's_Hirshfeld_moment_muB": 0.0, "highest_filled_and_lowest_empty_level_at_the_sampled_k_points_from_the_vacuum_eV": {"r²SCAN+rVV10": [-4.82, -3.77], "HSE06+D3(BJ)": [-4.95, -3.58]}, "atoms_around_the_adatom_A": "C 0.00 0.00 0.00; Ga -1.49 0.80 0.67; As -0.19 -1.20 -1.46; As 1.31 1.27 0.63; Ga -0.34 0.23 -3.42; Ga 1.70 -2.73 -1.39; Ga 3.49 0.50 0.09; Ga 1.61 2.88 -1.29; Ga -2.26 -2.56 -1.28; As -3.11 2.35 1.01; As 1.64 1.66 -3.44; As 3.68 -1.28 -1.49; Ga -2.47 3.10 -1.33"}, "saddle of the hop in the easiest direction": {"energy_over_the_lowest_site_eV": 0.935, "nearest_neighbours_A": "1 Ga at 1.85, 1 As at 1.88", "height_over_the_clean_slab's_outermost_atom_A": -0.5, "most_displaced_atom_of_the_slab": "Ga, by 0.76 Å", "adatom's_Bader_charge_e": -0.88, "adatom's_Hirshfeld_moment_muB": 0.04, "highest_filled_and_lowest_empty_level_at_the_sampled_k_points_from_the_vacuum_eV": {"r²SCAN+rVV10": [-5.22, -4.12], "HSE06+D3(BJ)": [-5.47, -3.79]}, "adatom's_rough_share_of_the_motion_along_the_path": 0.47, "atoms_around_the_adatom_A": "C 0.00 0.00 0.00; Ga 0.71 1.69 0.27; As 0.06 -0.58 -1.79; As -1.66 2.52 0.46; Ga -1.88 -2.05 -1.73; Ga 2.16 -1.92 -1.62; As -1.82 -3.10 0.51; Ga 0.20 0.96 -3.72; As 2.19 -3.12 0.53; Ga -3.63 1.29 -0.18; As 2.61 3.00 0.63"}, "saddle of the hop in another direction": {"energy_over_the_lowest_site_eV": 2.084, "nearest_neighbours_A": "1 As at 1.93", "height_over_the_clean_slab's_outermost_atom_A": 1.39, "most_displaced_atom_of_the_slab": "As, by 0.29 Å", "adatom's_Bader_charge_e": -0.52, "adatom's_Hirshfeld_moment_muB": 1.33, "cell's_moment_muB": 2.0, "highest_filled_and_lowest_empty_level_at_the_sampled_k_points_from_the_vacuum_eV": {"r²SCAN+rVV10": [-5.02, -4.27], "HSE06+D3(BJ)": [-5.19, -4.12]}, "adatom's_rough_share_of_the_motion_along_the_path": 0.78, "atoms_around_the_adatom_A": "C 0.00 0.00 0.00; As 0.93 -0.45 -1.63; Ga -1.20 -1.49 -2.06; As -3.09 -0.24 -1.34; Ga 0.94 1.00 -3.63; Ga 3.08 -1.55 -2.05"}, "other site 1": {"energy_over_the_lowest_site_eV": 0.105, "nearest_neighbours_A": "1 As at 1.84, 1 Ga at 1.97, 1 Ga at 1.99", "height_over_the_clean_slab's_outermost_atom_A": 0.02, "most_displaced_atom_of_the_slab": "As, by 1.00 Å, with its neighbours 1 C at 1.84, 1 Ga at 2.46 Å", "adatom's_Bader_charge_e": -1.21, "adatom's_Hirshfeld_moment_muB": 0.0, "highest_filled_and_lowest_empty_level_at_the_sampled_k_points_from_the_vacuum_eV": {"r²SCAN+rVV10": [-5.12, -4.24]}, "atoms_around_the_adatom_A": "C 0.00 0.00 0.00; As 0.42 1.79 -0.02; Ga 1.86 -0.54 -0.36; Ga -1.84 -0.41 -0.62; Ga -0.30 2.43 -2.29; As 1.85 -2.07 -2.26; As -2.12 -2.10 -2.30; As 3.86 0.89 0.06; As -3.88 0.91 -0.03; Ga -0.13 -3.51 -2.21"}, "other site 2": {"energy_over_the_lowest_site_eV": 0.617, "nearest_neighbours_A": "1 As at 1.85, 1 Ga at 1.90", "height_over_the_clean_slab's_outermost_atom_A": 0.52, "most_displaced_atom_of_the_slab": "Ga, by 0.46 Å", "adatom's_Bader_charge_e": -0.89, "adatom's_Hirshfeld_moment_muB": 0.04, "highest_filled_and_lowest_empty_level_at_the_sampled_k_points_from_the_vacuum_eV": {"r²SCAN+rVV10": [-5.19, -4.17]}, "atoms_around_the_adatom_A": "C 0.00 0.00 0.00; As 0.93 1.52 -0.48; Ga -1.65 -0.01 -0.94; Ga 2.88 0.27 -1.16; As -1.47 -1.54 -2.80; As -3.41 1.53 -0.50; Ga 0.53 2.70 -2.67; Ga 0.55 -2.93 -2.63; As 2.58 -1.52 -2.74"}, "rearranged structure": {"energy_over_the_lowest_site_eV": -0.719, "nearest_neighbours_A": "1 As at 1.83, 1 Ga at 1.97, 1 Ga at 1.98", "height_over_the_clean_slab's_outermost_atom_A": -0.71, "most_displaced_atom_of_the_slab": "As, by 1.47 Å, with its neighbours 1 C at 1.83, 1 Ga at 2.41 Å", "adatom's_Bader_charge_e": -1.25, "adatom's_Hirshfeld_moment_muB": 0.0, "highest_filled_and_lowest_empty_level_at_the_sampled_k_points_from_the_vacuum_eV": {"r²SCAN+rVV10": [-5.33, -4.05]}, "atoms_around_the_adatom_A": "C 0.00 0.00 0.00; As -0.49 -1.05 1.41; Ga -0.40 1.30 -1.43; Ga 1.80 -0.83 -0.09; Ga -2.63 -1.16 0.31; As 1.57 2.82 -1.50; As -0.36 0.06 -3.55; As 1.67 -2.76 -1.54; As 3.70 0.30 0.76; As -2.39 -2.75 -1.52; As -2.35 2.82 -1.49; Ga 1.64 -1.36 -3.54; Ga 3.63 1.48 -1.43"}}, "clean_surface": {"band_edges_on_a_Γ_centred_2x2_mesh_from_the_vacuum_eV": {"r²SCAN+rVV10": [-5.17, -4.16], "HSE06+D3(BJ)": [-5.33, -4.0]}, "the_same_at_the_k_points_of_the_adatom's_runs,_which_can_miss_the_edges": {"r²SCAN+rVV10": [-5.54, -3.85], "HSE06+D3(BJ)": [-5.7, -3.67]}}, "free_atom": {"moment_muB": {"r²SCAN+rVV10": 2.0, "rev-vdW-DF2": 2.0, "PBEsol": 2.0, "HSE06+D3(BJ)": 2.0}}, "notes_on_the_results": {"doubts": ["The search met a structure in which the atom has gone beneath the surface, or displaced or reacted with its atoms, and which is 0.72 eV lower in r²SCAN+rVV10. So any barriers are those of a metastable adatom, and the barrier to that structure, which wasn't calculated, may be lower.", "In r²SCAN+rVV10 a path between sites that is lower than the hop leads down into a rearranged structure, on the corrected potential. It wasn't counted as a hop, so the atom may well sink or react before it hops, and no rates are given.", "In r²SCAN+rVV10, rev-vdW-DF2, PBEsol and HSE06+D3(BJ) the spin differs between a site and its saddle. The barrier assumes that it changes freely, and a crossing of the two states elsewhere on the path could lie higher."]}, "run_times": ["r²SCAN+rVV10 relaxation of a clean slab (60 atoms): 88 s on 16 vCPUs (AMD EPYC).", "search for sites and paths on the learned potential PET-MAD-S v1.6.0 (61 atoms): 486 s on 8 vCPUs (Intel Xeon).", "r²SCAN+rVV10 single points that steer the search in the DFT code, 27 runs (61 atoms): 12 to 27 s each on one H100.", "search for sites and paths on the learned potential PET-OMAD-S v1.0.0, corrected to the DFT points so far, 5 runs (61 atoms): 460 to 1,515 s each on 16 vCPUs (AMD EPYC, Intel Xeon).", "r²SCAN+rVV10 points that settle a minimum, and its search for lower states, in the DFT code, 4 runs (61 atoms): 30 to 52 s each on one H100.", "r²SCAN+rVV10 points that settle a saddle, and its search for lower states, in the DFT code, 5 runs (61 atoms): 38 to 70 s each on one H100.", "r²SCAN+rVV10 single point of a clean slab, with the search for lower states, in the DFT code (60 atoms): 107 s on 16 vCPUs (AMD EPYC).", "r²SCAN+rVV10 states of a free atom in the DFT code (1 atoms): 32 s on 8 vCPUs (AMD EPYC).", "r²SCAN+rVV10 single point of a clean slab, for its band edges, in the DFT code (60 atoms): 7 s on one H200.", "r²SCAN+rVV10 single points for the adatom's vibrations in the DFT code, 2 runs (61 atoms): 25 to 26 s each on one H100.", "rev-vdW-DF2 relaxation of a clean slab, 2 runs (60 atoms): 38 to 86 s each on 16 vCPUs (AMD EPYC, Intel Xeon).", "rev-vdW-DF2 single point of a clean slab, with the search for lower states, in the DFT code (60 atoms): 60 s on 16 vCPUs (AMD EPYC).", "rev-vdW-DF2 states of a free atom in the DFT code (1 atoms): 68 s on 8 vCPUs (AMD EPYC).", "rev-vdW-DF2 points that settle a minimum, and its search for lower states, in the DFT code, 2 runs (61 atoms): 25 to 55 s each on one H100.", "rev-vdW-DF2 points that settle a saddle, and its search for lower states, in the DFT code, 3 runs (61 atoms): 30 to 56 s each on one H100.", "PBEsol relaxation of a clean slab, 2 runs (60 atoms): 19 to 67 s each on 16 vCPUs (AMD EPYC, Intel Xeon).", "PBEsol single point of a clean slab, with the search for lower states, in the DFT code (60 atoms): 86 s on 16 vCPUs (Intel Xeon).", "PBEsol states of a free atom in the DFT code (1 atoms): 39 s on 8 vCPUs (AMD EPYC).", "PBEsol points that settle a minimum, and its search for lower states, in the DFT code, 2 runs (61 atoms): 26 to 33 s each on one H100.", "PBEsol points that settle a saddle, and its search for lower states, in the DFT code, 3 runs (61 atoms): 30 to 43 s each on one H100.", "HSE06+D3(BJ) single point of a clean slab, with the search for lower states, in the DFT code (60 atoms): 33 s on one H200.", "HSE06+D3(BJ) states of a free atom in the DFT code (1 atoms): 35 s on 8 vCPUs (AMD EPYC 9755).", "HSE06+D3(BJ) single point of a clean slab, for its band edges, in the DFT code (60 atoms): 12 s on one H200.", "HSE06+D3(BJ) single points, with the search for lower states, in the DFT code (61 atoms): 106 s on one H100."]}